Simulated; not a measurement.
{"formula": "CaMgF4", "space_group": "Cmc2_1", "property": "Bader charges", "method": {"name": "r²SCAN, with Bader's analysis of the density", "program": "our DFT code", "known_error": "In our tests on over 100 crystals, our DFT code's and VASP's mean charges of an element differed by 0.01 e in the median, and by about 0.3 e at most, in perchlorates, where our DFT code's match a calculation with all the electrons."}, "notes": ["A Bader charge is not an oxidation state: in a salt it's usually smaller, and in an alloy it also counts how the atoms share the space.", "Our own script averages the atoms' charges, and gives any maximum of the density on a bond between two like atoms of a non-metal or metalloid to those atoms.", "The remaining notes are on the crystal's structure and ground state.", "The gap of a halide in r²SCAN is typically 25 to 35% too narrow, by our tests."], "caution": "The crystal's structure or ground state is in some doubt; see the notes after the results.", "values": {"mean_charges_e": {"Ca": 1.72, "Mg": 1.79, "F": -0.88}, "mean_basin_volumes_Å3": {"Ca": 12.2, "Mg": 4.3, "F": 14.3}}, "structure": {"cell": {"a": 3.823, "b": 14.432, "c": 5.364}, "sites": [["Ca", "4a", 0, 0.1698, 0], ["Mg", "4a", 0, 0.4156, 0.0614], ["F", "4a", 0, 0.0952, 0.594], ["F", "4a", 0, 0.2946, 0.2629], ["F", "4a", 0, 0.3354, 0.7653], ["F", "4a", 0, 0.4637, 0.4089]], "relaxed_in": "r²SCAN", "starting_structure": "a calculated one from the Alexandria database"}, "ground_state": {"method": "r²SCAN", "program": "our DFT code", "energy_above_hull_meV_per_atom": 63, "magnetic_order": "none"}, "notes_on_the_results": {"notes": ["The remaining notes are on the crystal's structure and ground state.", "The crystal's relaxation began in space group Cm with 12 atoms in the primitive cell, and ended within 0.03 Å of the higher symmetry of space group Cmc2_1.", "Another structure of this formula, one from Alexandria in space group C2/c, lies 26 meV per atom below the crystal."]}, "run_times": {"this_property": ["Our DFT code, r²SCAN single point with Bader charges (12 atoms, 288 k-points): 34 s on 4 vCPUs (Intel Xeon)."]}}